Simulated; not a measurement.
{"material": "amorphous SiO₂/largely crystalline HfO₂ with an oxide layer of 50% Ge and 50% Ho", "family": "dipole layers between amorphous silica and largely crystalline hafnia", "design": {"dopant": "Ho", "codopant": "Ge", "share": 50}, "added_cations_1e14_per_cm2": {"Ge": 3.63, "Ho": 3.63}, "method": "Learned potentials made this structure. NEP89 quenched the two films, and PET-MAD relaxed them, and then, with every mass set to 25 u, melted the middle of the stack at 5000 K, held it at 3200 K for 4.5 ps, cooled it to 1400 K in 9 ps and then to 100 K, and relaxed it. r²SCAN in our DFT code at 500 eV (PAW, Γ point, dipole correction) then relaxed it for up to 12 steps, towards 0.12 eV/Å. Atoms tagged 0 stayed where the potentials put them, and those tagged 2 moved as one body. The undoped stacks' and crystalline oxides' values were calculated beforehand in our DFT code, with the same PAW files. A threshold shift is the vacuum step of a blank, which is the same stack with a layer of HfO₂, less this stack's. The learned potential is poor for open 4f shells, so it melted Y in place of Ho, and only the DFT relaxation tells the two apart. There Ho is trivalent, with its 4f electrons held in the core, so their levels are left out of the gap.", "check_against_measurements": "This method missed its check: for six elements, differences between mean shifts were 0.32 V off, where 0.25 was allowed and predicting no change gives 0.44. That supports a large change's direction, and not its size. The other quantities are unchecked. No measured shift was compared for Ge. No measured shift was compared for Ho.", "limits": "There is no silicon channel, gate metal or fixed charge, and the layer was put at the interface by hand. The potentials have no explicit long-range electrostatics. PET-MAD's energies favour large dipoles more than r²SCAN's do, so it probably exaggerates differences between layers. The slab's free faces can set its gap. The melt's height is fixed by an assumed volume for each oxide, which the added thickness mostly repeats.", "note": "This is one small glass. Its step scatters from glass to glass by 0.6 to 1.2 V, depending on the layer, so only the mean of many is a prediction. A state's shares are as our DFT code divides it among the atoms, and another division would give other shares.", "caution": "Some of these results are doubtful; see the notes after them.", "zero_of_the_shifts": "The blank only adds HfO₂ to HfO₂, which should shift nothing, yet its vacuum step lies 0.26 ± 0.05 V from that of the stack with no layer, for an unknown cause. So the zero of these shifts is unsure by about that much, and those from the blank were mostly more negative than the measured ones. This layer's mean shift is negative from the blank and positive from the stack with no layer, so the calculation doesn't show which way it moves a threshold.", "threshold_shift_of_all_cells_V": {"mean": -0.225, "standard_error": 0.069, "cells": 126, "mean_from_the_stack_with_no_layer": 0.033}, "r2SCAN": {"vacuum_step_hafnia_less_silica_eV": -0.973, "slab_gap_eV": 3.393, "highest_filled_state_shares": {"Si": 0.0, "O": 0.94, "Hf": 0.06, "Ge": 0.0, "Ho": 0.0}, "lowest_empty_state_shares": {"Si": 0.01, "O": 0.53, "Hf": 0.16, "Ge": 0.29, "Ho": 0.02}, "threshold_shift_V": -0.96, "largest_force_left_eV_per_angstrom": 0.316, "dopants": {"Ge": {"effective_coordination_number": 3.9, "oxygen_bond_angstrom": 1.76, "share_of_its_oxygens_on_Si": 0.21, "share_of_its_oxygens_on_Hf": 0.57}, "Ho": {"effective_coordination_number": 4.63, "oxygen_bond_angstrom": 2.192, "share_of_its_oxygens_on_Si": 0.38, "share_of_its_oxygens_on_Hf": 0.5}}, "Si_O_Si_bridges": 43, "oxygens_on_one_Si": 10, "O_O_bonds": 0}, "structure_from_the_learned_potentials": {"cell_angstrom": [10.5, 10.5, 29.0], "elements": "Si O O O O Si Si O O O Si O Si O O Si Si O Si Si O O O O O O O Si O O Si O O O O O O O Si O Si Si O O Si O Si O O O O Si O O O O Si O O O Si O O Si O O Si O O Si Si Si O Hf Hf O O O O O O O O Hf O Hf O O O O O Hf O Hf O Hf O O O O O Hf Hf O O Hf Hf O O O O O Hf Hf O O O O Hf Hf O O O O Hf Hf O O O O Hf Hf O O Hf Hf O Hf Hf O O O Hf O Ge O Ge O Ho O Ge Ho O O O O O O O O Ho O Ho O Ge O", "tags": "0000010110110111001010101011001011000011011001010110110111100001101001002212221211111122212121211221211122121112221111221221121112222221122122111111111111111111111111", "positions_angstrom": [[2.89, 8.423, 5.658], [7.888, 6.806, 6.006], [8.286, 2.009, 6.984], [9.665, 8.575, 5.51], [4.387, 8.602, 5.082], [9.322, 0.658, 12.259], [6.776, 9.222, 8.539], [4.291, 4.22, 8.707], [5.954, 6.821, 16.58], [8.072, 8.752, 7.675], [2.497, 1.648, 11.227], [10.243, 5.978, 10.445], [1.938, 3.24, 6.724], [6.988, 10.16, 9.858], [6.043, 4.091, 12.76], [9.125, 5.042, 9.697], [1.843, 8.073, 8.199], [3.144, 2.26, 6.245], [6.35, 4.452, 11.252], [1.388, 6.0, 6.199], [5.831, 3.047, 10.498], [4.971, 0.527, 5.492], [0.125, 10.185, 12.444], [1.742, 9.541, 5.3], [9.771, 3.565, 9.599], [8.966, 5.626, 8.194], [7.873, 4.88, 10.723], [5.97, 7.209, 14.899], [0.643, 9.047, 7.657], [0.4, 2.81, 6.42], [10.161, 2.04, 9.885], [2.182, 4.626, 5.962], [4.217, 8.201, 10.983], [8.864, 8.964, 15.562], [7.006, 9.18, 5.247], [5.868, 2.868, 5.937], [1.496, 6.551, 7.731], [10.315, 5.756, 5.902], [3.867, 9.664, 11.632], [6.181, 7.806, 9.19], [8.16, 8.385, 6.081], [6.768, 9.798, 11.486], [9.083, 1.261, 10.781], [10.125, 0.452, 6.03], [8.85, 5.644, 6.57], [3.27, 2.906, 10.534], [0.329, 9.528, 6.12], [1.709, 7.923, 9.8], [4.987, 1.571, 7.996], [9.078, 1.244, 15.974], [1.316, 6.802, 12.197], [9.874, 1.693, 7.002], [0.982, 1.973, 10.781], [3.022, 0.192, 10.679], [2.157, 7.042, 5.222], [4.653, 6.628, 14.21], [5.65, 7.417, 10.662], [2.279, 5.346, 10.233], [9.509, 1.928, 13.263], [5.635, 9.435, 7.412], [4.702, 1.822, 6.403], [6.578, 3.609, 8.298], [3.113, 8.473, 7.274], [1.274, 6.578, 10.625], [2.698, 1.76, 12.787], [1.97, 3.516, 8.309], [2.892, 4.086, 9.474], [10.328, 1.296, 8.486], [8.047, 4.34, 6.106], [5.308, 2.957, 8.963], [7.188, 3.207, 6.828], [5.518, 9.542, 5.799], [3.53, 2.178, 22.09], [0.029, 0.708, 23.483], [10.323, 7.918, 15.97], [7.025, 2.178, 22.095], [5.274, 4.666, 23.86], [5.28, 7.107, 23.911], [6.01, 8.804, 14.802], [5.281, 9.915, 23.856], [4.649, 4.274, 16.006], [0.614, 3.364, 14.871], [8.783, 9.289, 20.102], [2.034, 7.364, 18.432], [8.844, 3.975, 15.799], [0.204, 4.295, 19.761], [0.026, 4.706, 21.903], [0.024, 7.429, 22.098], [0.035, 9.957, 21.899], [6.61, 9.308, 17.971], [1.782, 9.912, 23.854], [5.512, 7.562, 18.4], [3.527, 4.707, 21.904], [3.566, 2.288, 19.643], [0.027, 2.181, 22.097], [6.883, 4.407, 19.773], [1.817, 8.568, 20.17], [3.528, 7.427, 22.1], [8.775, 4.666, 23.859], [4.036, 2.361, 17.79], [7.032, 7.425, 22.092], [8.501, 2.312, 17.656], [7.714, 5.455, 16.371], [1.849, 3.317, 20.252], [1.782, 1.854, 23.906], [3.53, 0.708, 23.481], [3.56, 9.762, 19.828], [8.774, 7.11, 23.918], [1.146, 0.742, 14.899], [9.406, 6.312, 16.965], [8.767, 3.763, 20.27], [3.534, 9.952, 21.9], [7.028, 5.959, 23.487], [8.776, 3.296, 22.385], [5.19, 3.451, 20.248], [6.655, 1.779, 16.624], [4.591, 1.789, 14.92], [5.359, 8.666, 20.246], [7.026, 0.71, 23.486], [8.777, 8.546, 22.383], [6.677, 6.284, 19.324], [1.775, 4.662, 23.859], [8.782, 9.918, 23.851], [0.811, 6.012, 19.14], [6.93, 10.268, 19.754], [1.777, 8.543, 22.383], [0.225, 6.106, 14.753], [7.452, 1.528, 19.18], [2.482, 4.811, 13.534], [5.275, 1.859, 23.913], [5.277, 3.298, 22.385], [5.28, 8.544, 22.384], [1.771, 7.104, 23.912], [7.028, 9.955, 21.902], [0.023, 5.958, 23.488], [0.262, 4.709, 16.369], [2.185, 0.678, 19.56], [1.778, 3.296, 22.383], [3.525, 5.957, 23.49], [3.865, 6.031, 18.396], [8.776, 1.858, 23.912], [7.029, 4.703, 21.904], [0.093, 9.994, 19.501], [3.676, 8.62, 18.174], [1.419, 10.062, 13.658], [6.727, 8.177, 11.648], [10.271, 1.831, 14.869], [9.898, 0.954, 18.55], [0.463, 4.788, 13.095], [1.213, 8.634, 14.667], [5.061, 2.469, 16.408], [2.606, 6.979, 14.023], [7.911, 10.371, 12.483], [5.308, 10.376, 11.929], [2.011, 4.071, 17.248], [5.496, 5.829, 10.861], [7.202, 4.056, 17.837], [2.251, 6.51, 16.423], [2.924, 9.362, 12.954], [4.911, 0.734, 19.875], [7.156, 10.166, 15.887], [7.314, 6.316, 14.615], [4.135, 3.393, 13.558], [10.074, 3.628, 17.991], [3.371, 5.096, 16.971], [0.557, 8.654, 17.802]]}, "structure_after_r2SCAN": {"cell_angstrom": [10.5, 10.5, 29.0], "elements": "Si O O O O Si Si O O O Si O Si O O Si Si O Si Si O O O O O O O Si O O Si O O O O O O O Si O Si Si O O Si O Si O O O O Si O O O O Si O O O Si O O Si O O Si O O Si Si Si O Hf Hf O O O O O O O O Hf O Hf O O O O O Hf O Hf O Hf O O O O O Hf Hf O O Hf Hf O O O O O Hf Hf O O O O Hf Hf O O O O Hf Hf O O O O Hf Hf O O Hf Hf O Hf Hf O O O Hf O Ge O Ge O Ho O Ge Ho O O O O O O O O Ho O Ho O Ge O", "tags": "0000010110110111001010101011001011000011011001010110110111100001101001002212221211111122212121211221211122121112221111221221121112222221122122111111111111111111111111", "positions_angstrom": [[2.89, 8.423, 5.658], [7.888, 6.806, 6.006], [8.286, 2.009, 6.984], [9.665, 8.575, 5.51], [4.387, 8.602, 5.082], [9.479, 0.585, 12.289], [6.776, 9.222, 8.539], [4.363, 4.388, 8.61], [6.733, 7.097, 16.918], [8.072, 8.752, 7.675], [2.714, 1.798, 11.12], [10.413, 6.071, 10.362], [1.938, 3.24, 6.724], [7.027, 10.16, 9.855], [6.569, 4.156, 12.767], [9.288, 5.112, 9.682], [1.843, 8.073, 8.199], [3.144, 2.26, 6.245], [6.574, 4.543, 11.239], [1.388, 6.0, 6.199], [5.869, 3.194, 10.549], [4.971, 0.527, 5.492], [0.252, 10.042, 12.372], [1.742, 9.541, 5.3], [9.898, 3.615, 9.589], [8.966, 5.626, 8.194], [8.005, 5.014, 10.633], [6.552, 7.399, 15.234], [0.643, 9.047, 7.657], [0.4, 2.81, 6.42], [10.307, 2.1, 9.877], [2.182, 4.626, 5.962], [4.328, 8.219, 11.03], [9.424, 8.931, 16.094], [7.006, 9.18, 5.247], [5.868, 2.868, 5.937], [1.496, 6.551, 7.731], [10.315, 5.756, 5.902], [4.009, 9.652, 11.725], [6.198, 7.804, 9.187], [8.16, 8.385, 6.081], [6.887, 9.781, 11.481], [9.311, 1.346, 10.878], [10.125, 0.452, 6.03], [8.85, 5.644, 6.57], [3.559, 2.679, 10.022], [0.329, 9.528, 6.12], [1.871, 7.847, 9.81], [4.987, 1.571, 7.996], [9.647, 1.188, 16.259], [1.673, 6.624, 12.272], [9.874, 1.693, 7.002], [1.196, 2.097, 10.69], [3.123, 0.249, 10.902], [2.157, 7.042, 5.222], [5.067, 6.959, 14.81], [5.744, 7.42, 10.68], [2.359, 5.152, 10.363], [9.626, 1.691, 13.458], [5.635, 9.435, 7.412], [4.702, 1.822, 6.403], [6.578, 3.609, 8.298], [3.113, 8.473, 7.274], [1.443, 6.519, 10.7], [2.931, 2.486, 12.547], [1.97, 3.516, 8.309], [2.992, 4.102, 9.352], [10.328, 1.296, 8.486], [8.047, 4.34, 6.106], [5.263, 3.005, 9.001], [7.188, 3.207, 6.828], [5.518, 9.542, 5.799], [4.195, 2.355, 22.406], [0.695, 0.885, 23.799], [10.884, 7.873, 16.361], [7.691, 2.355, 22.41], [5.94, 4.842, 24.176], [5.946, 7.283, 24.227], [6.771, 8.967, 14.991], [5.947, 10.092, 24.172], [5.625, 4.564, 16.48], [1.011, 3.198, 14.903], [9.437, 9.432, 20.436], [2.712, 7.504, 18.704], [9.321, 3.846, 16.041], [0.852, 4.41, 20.02], [0.692, 4.883, 22.219], [0.689, 7.606, 22.414], [0.7, 10.134, 22.215], [7.263, 9.453, 18.345], [2.448, 10.089, 24.17], [6.166, 7.702, 18.741], [4.192, 4.883, 22.22], [4.233, 2.454, 19.95], [0.693, 2.357, 22.413], [7.545, 4.536, 20.094], [2.466, 8.702, 20.459], [4.193, 7.604, 22.416], [9.441, 4.842, 24.174], [4.631, 2.605, 18.086], [7.697, 7.602, 22.408], [9.155, 2.408, 17.917], [8.172, 5.373, 16.507], [2.508, 3.48, 20.541], [2.447, 2.031, 24.222], [4.196, 0.885, 23.797], [4.204, 9.922, 20.149], [9.439, 7.287, 24.234], [1.5, 0.669, 14.656], [9.972, 6.181, 17.014], [9.438, 3.914, 20.576], [4.199, 10.129, 22.215], [7.693, 6.136, 23.803], [9.441, 3.472, 22.701], [5.854, 3.594, 20.569], [7.214, 1.899, 16.867], [5.028, 2.136, 15.22], [6.017, 8.826, 20.572], [7.692, 0.887, 23.802], [9.443, 8.722, 22.698], [7.268, 6.402, 19.685], [2.441, 4.839, 24.175], [9.447, 10.095, 24.167], [1.51, 6.075, 19.324], [7.572, 10.432, 20.098], [2.442, 8.72, 22.698], [1.112, 5.868, 14.898], [8.096, 1.668, 19.454], [3.433, 4.916, 13.744], [5.941, 2.035, 24.229], [5.942, 3.474, 22.701], [5.946, 8.72, 22.7], [2.437, 7.281, 24.228], [7.694, 10.132, 22.218], [0.688, 6.135, 23.804], [0.805, 4.579, 16.413], [2.844, 0.834, 19.862], [2.444, 3.473, 22.699], [4.19, 6.134, 23.806], [4.492, 6.186, 18.561], [9.441, 2.035, 24.228], [7.694, 4.88, 22.22], [0.733, 10.092, 19.787], [4.353, 8.777, 18.514], [1.475, 9.801, 13.619], [6.839, 8.169, 11.638], [10.607, 1.711, 14.929], [10.521, 1.017, 18.809], [1.553, 4.477, 13.162], [1.352, 8.457, 14.679], [5.669, 2.711, 16.704], [3.045, 7.014, 14.271], [8.067, 10.324, 12.414], [5.447, 10.375, 12.003], [2.769, 4.32, 16.909], [5.589, 5.851, 10.953], [7.919, 4.164, 18.181], [2.932, 6.923, 16.648], [3.103, 9.324, 13.05], [5.567, 0.89, 20.162], [7.76, 10.21, 16.325], [7.713, 6.315, 14.815], [4.793, 3.319, 13.527], [10.818, 3.658, 18.235], [4.089, 5.43, 17.007], [1.166, 8.722, 18.084]]}, "notes_on_the_results": {"known_limit": "Where our DFT code holds a lanthanide's 4f shell in the core, it uses pslibrary's PAW files with an added f projector. That projector was set by agreement with VASP, so a repeat in VASP isn't wholly independent. "}, "run_times": ["melt and quench of 2 cells with the learned potential PET-MAD, 64 runs (166 atoms): 2,345 to 5,804 s each on 4 vCPUs (AMD EPYC, Intel Xeon).", "r²SCAN relaxation in our DFT code, 127 runs (166 atoms): 104 to 1,293 s each on 16 vCPUs (AMD EPYC, Intel Xeon).", "HSE06 single point in our DFT code, 4 runs (166 atoms): 643 to 992 s each on 16 vCPUs (AMD EPYC)."]}